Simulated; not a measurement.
{"formula": "MgMn3O7", "space_group": "R-3", "property": "dielectric response", "method": {"name": "r²SCAN+U (U = 1.7 eV on Mn) finite displacements for the vibrations and the Born charges, by forces and Berry phases, and HSE06 perturbation theory for the electronic permittivity, at 0 K, in its magnetic order", "program": "dft", "known_error": "In our tests of this method on magnetic insulators in which HSE06 gave a value, most of them with a U, the electronic permittivity was typically 5% from the measured one (12 crystals, whose mean errors reached 10%), and the static one typically 7% (15, many measured at room temperature, whose mean errors reached 21%)."}, "notes": ["Perturbation theory here doesn't take r²SCAN with spin, so the electronic permittivity is HSE06's, on the same structure.", "The indices and the reflectance, at normal incidence, hold well below the gap and above the vibrations, and the polarisability is by Clausius and Mossotti's relation. A single permittivity is a mean over directions, and the single index and the reflectance follow from the mean electronic permittivity. The principal indices are listed lowest first, and the birefringence is their spread.", "Tensors have x along a and y in the plane of a and b, and a Born tensor is that of the atom at its site's listed position, with a row for each direction of the field. An element's sites are numbered in the structure's order.", "The listed frequencies are harmonic, at Γ and transverse, with each degenerate set given once. Stability away from Γ wasn't calculated.", "The remaining notes are on the crystal's structure and ground state.", "In our tests on oxides, the gap in r²SCAN with a U missed measured ones by 0.5 eV on average, and was about as often too wide as too narrow.", "r²SCAN+U can choose the wrong magnetic order, or give one to a crystal that really has none."], "structure": {"cell": {"a": 7.538, "c": 14.556}, "sites": [["Mg", "6c", 0, 0, 0.1299], ["Mn", "18f", 0.0502, 0.2449, 0.6649], ["O", "6c", 0, 0, 0.2664], ["O", "18f", 0.045, 0.2391, 0.3996], ["O", "18f", 0.0537, 0.258, 0.9291]], "relaxed_in": "r²SCAN+U (U = 1.7 eV on Mn)", "starting_structure": "a guess, made by putting other elements into another crystal's structure, and relaxing or resizing it with learned potentials"}, "values": {"static_permittivity": 12.0, "electronic_permittivity": 5.25, "ionic_permittivity": 6.78, "refractive_index": 2.29, "principal_refractive_indices": [1.734, 2.525, 2.525], "birefringence": 0.792, "reflectance_below_the_gap": 0.154, "electronic_polarisability_Å3_per_formula_unit": 16.7, "static_permittivity_tensor": [[15.6, 0, 0], [0, 15.6, 0], [0, 0, 4.87]], "electronic_permittivity_tensor": [[6.38, 0, 0], [0, 6.38, 0], [0, 0, 3.01]], "born_charges_e": [{"site": "Mg", "mean": 2.36, "tensor": [[2.14, 0.09, 0], [-0.09, 2.14, 0], [0, 0, 2.79]]}, {"site": "Mn", "mean": 3.97, "tensor": [[6.03, -0.25, 0.7], [-0.2, 4.5, -0.03], [0.26, -0.13, 1.36]]}, {"site": "O1", "mean": -2.09, "tensor": [[-2.47, 0.14, 0], [-0.14, -2.47, 0], [0, 0, -1.34]]}, {"site": "O2", "mean": -2.06, "tensor": [[-2.63, -0.07, 0.03], [0, -2.88, 0], [0.02, -0.03, -0.68]]}, {"site": "O3", "mean": -1.99, "tensor": [[-3.14, -0.58, 0.17], [-0.55, -1.68, -0.53], [0.18, -0.43, -1.17]]}], "infrared_active_frequencies_cm-1": [198, 225, 251, 275, 351, 352, 396, 429, 452, 459, 487, 508, 519, 553, 614, 614, 616, 661, 672, 687], "permittivity_that_each_adds": [0.01, 0.24, 0.06, 0.04, 0.1, 0.03, 0.86, 0.03, 3.24, 0.0, 0.89, 0.63, 0.0, 0.33, 0.01, 0.02, 0.03, 0.03, 0.1, 0.13], "other_optical_frequencies_cm-1": [162, 194, 197, 274, 275, 302, 379, 405, 410, 444, 474, 476, 506, 510, 525, 530, 570, 577, 631, 646, 673, 712], "highest_polar_longitudinal_frequency_cm-1": 748}, "ground_state": {"method": "r²SCAN+U", "program": "dft", "energy_above_hull_meV_per_atom": 33, "magnetic_order": "ferromagnetic"}, "notes_on_the_results": {"notes": ["Of the 6.78 that the ions add to the mean permittivity, 3.24 comes from the vibration at 452 cm⁻¹ (kinetic energy 74% O and 25% Mn), 0.89 from that at 487 cm⁻¹ (80% O and 19% Mn) and 0.86 from that at 396 cm⁻¹ (51% O, 25% Mn and 24% Mg). The lowest vibration that adds 0.1 or more is at 225 cm⁻¹ (65% O, 19% Mg and 16% Mn), and adds 0.24. The polar vibrations' mean frequency, weighted by what each adds and taken over inverse squares, is 429 cm⁻¹.", "The lowest optical vibration's kinetic energy is 58% Mn, 31% O and 11% Mg, and the highest one's 88% O and 11% Mn.", "The structure's symmetry forbids piezoelectricity.", "For comparison, the crystal was relaxed again and calculated wholly in PBEsol, with a U of 3.9 eV on Mn. Its volume there is 0.7% larger. Its gap on the k-mesh is then 1.83 eV. That gives a mean electronic permittivity of 6.18 and a static one of 12.2, with the lowest vibration at 155 cm⁻¹. That relaxation, and any run in PBEsol with phonons or Berry phases, count in this record's times, but not in its values."]}, "run_times": {"this_property": ["r²SCAN+U finite-difference Γ-point phonons with their ground state (22 atoms, 4×4×4 k-mesh, spin-polarised): 4.1 min on 16 vCPUs (AMD EPYC).", "r²SCAN+U single point with Berry-phase polarisation, 23 runs (22 atoms, 5×5×5 k-mesh, spin-polarised): 13 to 37 s each on 16 vCPUs (AMD EPYC), summing to 12 min.", "HSE06 single point (22 atoms, 3×3×3 k-mesh, spin-polarised): 34 s on 16 vCPUs (AMD EPYC).", "HSE06 DFPT permittivity and Born charges with their ground state (22 atoms, 3×3×3 k-mesh, further k-points of its own for the field's response, spin-polarised): 2.7 min on 32 vCPUs (AMD EPYC).", "PBEsol+U single point (22 atoms, 50 k-points, spin-polarised): 11 s on 4 vCPUs (AMD EPYC).", "PBEsol+U single point (22 atoms, 162 k-points, spin-polarised): 10 s on 16 vCPUs (AMD EPYC).", "PBEsol+U relaxation (22 atoms, 50 k-points, spin-polarised, 5 steps): 9 s on 16 vCPUs (AMD EPYC).", "PBEsol+U single point with band energies, 3 runs (22 atoms, 162 k-points, spin-polarised): from 14 s (bands at 30 k-points) to 21 s (bands at 83 k-points) on 16 vCPUs (AMD EPYC), summing to 54 s.", "PBEsol+U DFPT Γ-point phonons, permittivity and Born charges with their ground state (22 atoms, 4×4×4 k-mesh, further k-points of its own for the field's response, spin-polarised): 98 s on 16 vCPUs (AMD EPYC).", "Together these used 6.5 vCPU-hours."]}}